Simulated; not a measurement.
{"formula": "MgAu8In2", "space_group": "Immm", "property": "Bader charges", "method": {"name": "r²SCAN, with Bader's analysis of the density", "program": "our DFT code", "known_error": "In our tests on over 100 crystals, our DFT code's and VASP's mean charges of an element differed by 0.01 e in the median, and by about 0.3 e at most, in perchlorates, where our DFT code's match a calculation with all the electrons."}, "notes": ["Sites are numbered by element in the order of the structure's list, and are given only where an element's atoms differ by 0.05 e or more.", "A Bader charge is not an oxidation state: in a salt it's usually smaller, and in an alloy it also counts how the atoms share the space.", "Our own script averages the atoms' charges, and gives any maximum of the density on a bond between two like atoms of a non-metal or metalloid to those atoms.", "Electrons between the atoms, as in an electride, count as an atom's unless the density has a maximum there.", "The values leave out spin–orbit coupling."], "values": {"mean_charges_e": {"Mg": 1.65, "Au": -0.42, "In": 0.86}, "charges_of_unlike_sites_e": {"Au1": -0.51, "Au2": -0.44, "Au3": -0.36}, "mean_basin_volumes_Å3": {"Mg": 5.5, "Au": 20.8, "In": 17.9}}, "structure": {"cell": {"a": 3.983, "b": 8.535, "c": 12.232}, "sites": [["Mg", "2a", 0, 0, 0], ["Au", "4h", 0, 0.2619, 0.5], ["Au", "4j", 0.5, 0, 0.172], ["Au", "8l", 0, 0.2533, 0.1634], ["In", "4i", 0, 0, 0.3576]], "relaxed_in": "r²SCAN", "starting_structure": "a calculated one from the Alexandria database"}, "ground_state": {"method": "r²SCAN", "program": "our DFT code", "energy_above_hull_meV_per_atom": 13, "magnetic_order": "none"}, "run_times": {"this_property": ["Our DFT code, r²SCAN single point with Bader charges (11 atoms, 432 k-points): 47 s on 4 vCPUs (AMD EPYC)."]}}